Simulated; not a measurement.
{"formula": "Pd2Sn8Sb", "space_group": "P1", "property": "relaxed structure and formation energy", "method": {"name": "r²SCAN", "program": "dft", "known_error": "On alloys and other crystals with few anions or none in our tests, it missed measured formation enthalpies by 0.05 eV per atom and volumes by 1.5% on average. Its competing phases and elements may have used any of our builds. Put on one zero, their energies agreed within 0.13 meV per atom in nine of ten, but about one magnetic run in fifty ended in another state."}, "notes": ["The values with spin–orbit coupling rest on a further run, with no atom moved. All the others leave it out.", "The hull is built from a list of measured and predicted phases of these elements, in the same method. Most of those were relaxed by a learned potential and then loosely by DFT, which in a few left the potential's cell as it was.", "In our tests the cohesive energies of 22 transition metals missed by 0.4 eV per atom on average, and a compound carries its elements' errors in proportion.", "The states at the Fermi level are averaged over about 0.1 eV.", "A label such as Pd1 counts that element's sites, in the structure's order.", "The formation energy is relative to fcc Pd (ferromagnetic in r²SCAN, unlike the real metal; the moments lower that metal by about 10 meV per Pd atom), grey Sn and rhombohedral Sb.", "Our list of phases has no other structure of this formula, so none was compared.", "r²SCAN puts grey tin, the reference for Sn, about 0.1 eV per atom too far below white tin, the metal (against the real difference in Mehl et al., arXiv:2010.07168). So a metal's formation energy can be about 0.1 eV too high for each Sn atom, as our fit to measured intermetallics also finds, with a wide scatter. That changes its energy above the hull only where elemental Sn is a competing phase."], "caution": "Some of these results are doubtful; see the notes after them.", "values": {"formation_energy_eV_per_atom": -0.058, "energy_above_hull_meV_per_atom": 130, "cohesive_energy_eV_per_atom": 3.41, "band_gap_eV": 0.0, "states_at_fermi_level_per_eV_per_atom": 0.36, "unenhanced_sommerfeld_coefficient_mJ_per_K2_per_mol_of_atoms": 0.85, "density_g_per_cm3": 7.43, "volume_Å3_per_atom": 26.09, "magnetic_order": "none", "formation_energy_with_spin_orbit_eV_per_atom": -0.054, "band_gap_with_spin_orbit_eV": 0.0, "states_at_fermi_level_with_spin_orbit_per_eV_per_atom": 0.36, "dimensions_of_bonding": 3, "is_polar": true, "nearest_neighbours_Å": {"Pd–Sn": 2.71, "Sn–Sb": 2.88}, "neighbours": {"Pd1": "7 Sn at 2.73 to 2.90 Å and 1 Pd at 2.91 Å", "Pd2": "7 Sn at 2.71 to 2.89 Å and 1 Pd at 2.91 Å", "Sn1": "2 Pd at 2.73 and 2.79 Å, 7 Sn at 2.99 to 3.58 Å and 1 Sb at 3.33 Å", "Sn2 and Sn4": "1 Pd at 2.71 to 2.73 Å, 4 Sn at 2.95 to 3.34 Å and 1 Sb at 3.16 to 3.46 Å", "Sn3": "3 Pd (1 at 2.74, 1 at 2.83 and 1 at 2.89 Å), 6 Sn at 2.99 to 3.58 Å and 1 Sb at 3.00 Å", "Sn5": "1 Pd at 2.75 Å, 1 Sb at 2.94 Å and 5 Sn (3 at 3.00 to 3.06 and 2 at 3.49 to 3.53 Å)", "Sn6": "3 Pd (1 at 2.74, 1 at 2.89 and 1 at 2.90 Å) and 4 Sn at 3.02 to 3.34 Å", "Sn7": "1 Pd at 2.78 Å, 1 Sb at 2.88 Å and 3 Sn (1 at 2.95, 1 at 3.00 and 1 at 3.06 Å)", "Sn8": "2 Pd at 2.72 and 2.87 Å and 7 Sn at 3.02 to 3.53 Å", "Sb": "6 Sn at 2.88 to 3.46 Å"}, "lowest_mixture_of_other_formulas": [{"formula": "PdSn2", "space_group": "Fm-3m", "share_of_atoms": 0.545, "formation_energy_eV_per_atom": -0.338, "structure_is_by_analogy": true}, {"formula": "Sn", "share_of_atoms": 0.273}, {"formula": "SnSb", "space_group": "C2/m", "share_of_atoms": 0.182, "formation_energy_eV_per_atom": -0.019, "structure_is_by_analogy": true}], "energy_above_that_mixture_meV_per_atom": 130}, "structure": {"cell": {"a": 5.167, "b": 6.528, "c": 8.894, "alpha": 85.53, "beta": 81.65, "gamma": 75.48}, "sites": [["Pd", "1a", 0, 0, 0], ["Pd", "1a", 0.3881, 0.9664, 0.7258], ["Sn", "1a", 0.4063, 0.6435, 0.952], ["Sn", "1a", 0.4095, 0.7486, 0.4732], ["Sn", "1a", 0.4659, 0.1743, -0.0222], ["Sn", "1a", 0.5731, 0.2687, 0.5478], ["Sn", "1a", 0.7756, 0.7011, 0.1685], ["Sn", "1a", 0.9246, 0.7891, 0.7409], ["Sn", "1a", 0.9757, 0.0338, 0.3115], ["Sn", "1a", 0.9714, 0.3174, 0.7568], ["Sb", "1a", 0.2323, 0.3825, 0.2725]], "relaxed_in": "r²SCAN", "before_relaxation": {"source": "a calculated one from the Alexandria database", "space_group": "P1", "cell": {"a": 5.226, "b": 6.447, "c": 8.851, "alpha": 86.07, "beta": 80.2, "gamma": 77.25}, "sites": [["Pd", "1a", 0, 0, 0], ["Pd", "1a", 0.3798, 0.9852, 0.7219], ["Sn", "1a", 0.3827, 0.6244, 0.9256], ["Sn", "1a", 0.4464, 0.7909, 0.4482], ["Sn", "1a", 0.4673, 0.1393, 0.0062], ["Sn", "1a", 0.5861, 0.3088, 0.5607], ["Sn", "1a", 0.7952, 0.6539, 0.1393], ["Sn", "1a", 0.9161, 0.8372, 0.7145], ["Sn", "1a", 0.9697, 0.0409, 0.3088], ["Sn", "1a", 0.9888, 0.3494, 0.7789], ["Sb", "1a", 0.2563, 0.4088, 0.2917]]}}, "notes_on_the_results": {"notes": ["DFT reaches this structure both by itself and after a learned potential has taken the relaxation's first steps. No distortion of lower symmetry was looked for, except any that an order of spins or orbitals brings, so the crystal may be unstable against one.", "The crystal's relaxation moved far from the starting structure.", "The PdSn₂ in the mixture lies 7 meV per atom below a measured form, which is in space group I4_1/acd (COD 1536200).", "No moments survive from a start with parallel spins."]}, "run_times": {"relaxation_and_ground_state": ["The learned potential PET-MAD, first guess at the structure, which DFT may not use (11 atoms): 11 s on 4 vCPUs (Intel Xeon).", "r²SCAN single point, 2 runs (11 atoms, spin-polarised): 57 s (36 k-points) and 62 s (40 k-points) on 4 vCPUs (Intel Xeon).", "r²SCAN single point, 6 runs (11 atoms): from 17 s (126 k-points, light settings) to 59 s (350 k-points) on 16 vCPUs (Intel Xeon), summing to 3.5 min.", "r²SCAN relaxation, 5 runs (11 atoms): from 34 s (60 k-points, 9 steps) to 2.9 min (350 k-points, 7 steps) on 16 vCPUs (Intel Xeon), summing to 8.5 min.", "r²SCAN single point with band energies (11 atoms, 168 k-points, bands at 424 k-points): 72 s on 16 vCPUs (Intel Xeon).", "r²SCAN single point with density of states (11 atoms, 72 k-points, 576-point k-mesh for the density of states): 23 s on 16 vCPUs (Intel Xeon).", "r²SCAN+SOC single point with density of states (11 atoms, 72 k-points, 576-point k-mesh for the density of states): 3.1 min on 16 vCPUs (Intel Xeon).", "Together these used 4.6 vCPU-hours."]}}